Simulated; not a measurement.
{"fragment": "SiCl4", "formula": "SiCl4", "covered_by": "Nb*, 26 in the cell, or 16.9 a nm²", "face": "NbSi₂(10-12)", "about": "Part of a network of reactions for the thermal atomic layer deposition of NbSi2 on itself. The slab was cut from the crystal at rev-vdW-DF2's lattice (a = 4.810, c = 6.607 Å), and is 7.6 Å thick, with its lowest 52% of atoms held and Si outermost. In rev-vdW-DF2 it had the lowest surface energy, by only 1 to 3%, of 24 endings of 6 low-index faces that aren't polar, each in its smallest cell, at chemical potentials midway between those of the film's equilibria with its two neighbouring solids. In rev-vdW-DF2's tests of this slab with Cl, CO and an adatom, a finer k-mesh than the energies' moved an energy of adsorption by up to 0.006 eV (0.5%), a wider cell (where the site was the same) by 0.01 eV (1.0%), and more held layers by 0.03 eV (2.5%), where the percentages are of those energies' mean size.", "method": "Plane-wave PAW DFT in our DFT code. rev-vdW-DF2 made the structures and vibrations, from starts that learned potentials proposed, and r²SCAN+rVV10, optB88-vdW and RPBE are single points on those structures. optB88-vdW is close kin to rev-vdW-DF2, so their agreement shows little. RPBE has no dispersion, so it binds large fragments too weakly, to the slab and to each other. A star marks what is adsorbed. Energies are electronic, with no zero-point energy unless they say so. PET-MAD ran with D3 dispersion. The slab is Nb27Si60, with its lowest 45 atoms held, in a cell of 1.53 nm² by 30 Å, with a dipole correction. Its k-mesh is 2×2 shifted for structures and 3×3 shifted for energies, which are extrapolated from a Gaussian smearing of 0.2 eV. Each energy had a search for lower electronic states. rev-vdW-DF2's also tested for a magnet, and the other methods have spin only where it found one. In a bond or a structure the slab's atoms are marked (s) and the layer's (l), and z is from the slab's highest atom under the layer alone. Atoms count as bonded within 1.22 times the sum of their covalent radii plus 0.1 Å, and hollows of different stacking aren't told apart. The layer serves as the surface. Its atoms stay near their places in the lowest arrangement found in which all touch the slab, and none of the slab's moves by over about 1.8 Å. Each energy is taken against that layer alone. Whatever the equation names is added to the whole layer. Whether such a layer would form, or last at a process's temperature, isn't tested here.", "the_layer_alone_in_rev-vdW-DF2": {"copies_by_their_bonds": {"Nb to 1 Si": 9, "Nb to 1 Nb and 2 Si": 4, "Nb to 2 Nb and 5 Si": 3, "Nb to 1 Nb and 3 Si": 3, "Nb to 3 Nb and 4 Si": 3, "Nb to 2 Nb and 3 Si": 2, "Nb to 1 Nb and 1 Si": 1, "Nb to 2 Nb and 4 Si": 1}, "contacts_of_bonding_length_between_copies": {"Nb–Nb": 82}, "it_rebuilds_the_face": "It moves atoms of the slab by up to about 1.8 Å."}, "known_errors": ["Against 9 binding energies of H, O and small molecules on Ru, Rh and Ir, derived from measurements, the mean absolute error was 0.33 eV (29% of the mean size) in rev-vdW-DF2, 0.49 (43%) in r²SCAN+rVV10, 0.33 (29%) in optB88-vdW and 0.29 (25%) in RPBE. In rev-vdW-DF2, all of them were too strong. RPBE's error is mostly that of NH₃ and two alkanes, which it binds too weakly or not at all. In rev-vdW-DF2, 7 differences between them of over 0.2 eV (0.61 on average) were 25% off, and 100% had the right sign. So rev-vdW-DF2 missed our pass mark (0.2 eV and 25%, with differences under 50% off and 85% right in sign). Trends between faces are barely tested. No measured case had a halogen, a precursor or a large ligand, or was on Mo or a compound.", "That check is of clean faces. Among spectators only two values were checked, water's binding among O on Ru and CO's barrier to burning among O on Rh (with 0.44 of a layer, against the measured 0.5), and the mean absolute error was 0.18 eV (20% of the mean size) in rev-vdW-DF2, 0.33 (37%) in r²SCAN+rVV10, 0.18 (21%) in optB88-vdW and 0.27 (30%) in RPBE. These are too few for a pass.", "A lower arrangement may exist. A fragment that is no step's reactant has seldom had such a start.", "Of 161 random states and tops on covered faces, a search twice as long from another seed found one lower by over 0.1 eV for 29 (18%), by 1.12 eV at most, and only a higher one for 25. It found one for 1 of the 2 that had none.", "In 14 random cases with no spin in the narrower cells, VASP's r²SCAN+rVV10 gave the saddles' heights over their two ends within 0.008 eV of this program's on average (1.0% of their mean size), and 0.04 eV at worst."], "search": "The learned potential PET-MAD relaxed 112 starts, and then 96 changes to the lowest. The starts brought the free molecule down onto the layer, so a lower form may lie behind a barrier. Another learned potential relaxed the lowest again, with more starts. DFT relaxed 5 of the proposed structures.", "outcome": "No minimum was found in which it and the layer both stay whole. In rev-vdW-DF2 the lowest of the starts that broke gave 4 Cl* + Si*.", "run_times": ["a search for a fragment's layers with the learned potential PET-MAD (117 atoms): 2,998 s on 16 vCPUs (AMD EPYC).", "anneals by molecular dynamics, and relaxations with a learned potential, and not DFT (113 atoms): 100 s on one shared H100.", "relaxations with a learned potential, and not DFT, 2 runs (113 to 118 atoms): 2 to 16 s each on one shared H100.", "rev-vdW-DF2 relaxation of a slab in our DFT code, 9 runs (113 to 118 atoms): 235 to 839 s each on 16 vCPUs (AMD EPYC).", "rev-vdW-DF2 single point on a slab in our DFT code, with a search for lower electronic states, 3 runs (113 atoms): 52 to 1,480 s each on 16 vCPUs (AMD EPYC, Intel Xeon).", "a search for a fragment's poses with the learned potential PET-MAD (118 atoms): 1,600 s on 16 vCPUs (AMD EPYC).", "r²SCAN+rVV10 single point on a slab in our DFT code, with a search for lower electronic states (113 atoms): 257 s on 16 vCPUs (AMD EPYC).", "optB88-vdW single point on a slab in our DFT code, with a search for lower electronic states (113 atoms): 126 s on 16 vCPUs (Intel Xeon).", "RPBE single point on a slab in our DFT code, with a search for lower electronic states (113 atoms): 78 s on 16 vCPUs (AMD EPYC)."]}